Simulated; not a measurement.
{"formula": "C20H28Ag2N4O10S2", "space_group": "P-1", "property": "relaxed structure and formation energy", "method": {"name": "r²SCAN+rVV10", "program": "dft", "known_error": "On molecular and organic crystals with hydrogen in our tests, none with a Hubbard U, it put 14 formation energies 0.1 eV per atom below their measured enthalpies, and made volumes 5% too small, on average. Its competing phases and elements may have used any of our builds. Put on one zero, their energies agreed within 0.13 meV per atom in nine of ten, but about one magnetic run in fifty ended in another state."}, "notes": ["The hull is built from a list of measured and predicted phases of these elements, in the same method. Most of those were relaxed by a learned potential and then loosely by DFT, which in a few left the potential's cell as it was.", "In our tests the cohesive energies of 22 transition metals missed by 0.4 eV per atom on average, and a compound carries its elements' errors in proportion.", "The formation energy leaves out zero-point energy, which matters with so much hydrogen.", "An organic compound can lie far above the hull and still keep, since its bonds change only over high barriers.", "The groups are judged by their atoms' distances, and leave out bonds to metals.", "A label such as C1 counts that element's sites, in the structure's order.", "The formation energy is relative to fcc Ag, graphite, O₂ molecules, N₂ molecules, H₂ molecules and orthorhombic S₈.", "Our list of phases has no other structure of this formula, so none was compared.", "r²SCAN+rVV10 puts Cu's and Ag's filled d levels too high, so such a compound's gap is typically 0.6 to 1.1 eV too narrow, and can close."], "structure": {"cell": {"a": 5.011, "b": 10.451, "c": 12.546, "alpha": 81.46, "beta": 77.85, "gamma": 80.76}, "sites": [["Ag", "2i", 0.2087, 0.4081, 0.3545], ["C", "2i", -0.006, 0.1664, 0.5728], ["C", "2i", 0.0675, 0.6413, 0.0336], ["C", "2i", 0.1689, 0.5557, 0.1158], ["C", "2i", 0.1618, 0.3528, 0.7491], ["C", "2i", 0.1616, 0.2683, 0.9372], ["C", "2i", 0.2553, 0.0809, 0.5351], ["C", "2i", 0.2788, 0.3533, 0.6289], ["C", "2i", 0.2785, 0.2654, 0.8267], ["C", "2i", 0.3582, 0.0755, 0.4232], ["C", "2i", 0.3993, 0.0048, 0.6114], ["O", "2i", 0.0134, 0.774, 0.7744], ["O", "2i", 0.1984, 0.9578, 0.1189], ["O", "2i", 0.2805, 0.6755, 0.642], ["O", "2i", 0.3518, 0.9189, 0.8981], ["O", "2i", 0.441, 0.7015, 0.7838], ["N", "2i", 0.0576, 0.5582, 0.2221], ["N", "2i", 0.24, 0.7181, 0.7335], ["H", "2i", 0.0874, 0.8581, 0.3398], ["H", "2i", 0.0119, 0.0042, 0.1245], ["H", "2i", 0.1624, 0.8399, 0.4743], ["H", "2i", 0.1663, 0.6372, 0.9485], ["H", "2i", 0.2403, 0.9287, 0.0458], ["H", "2i", 0.2462, 0.2004, 0.9997], ["H", "2i", 0.2461, 0.1327, 0.3629], ["H", "2i", 0.3439, 0.4812, 0.0974], ["H", "2i", 0.3205, 0.0083, 0.6987], ["H", "2i", 0.3559, 0.4461, 0.5955], ["H", "2i", 0.3918, 0.8377, 0.8644], ["H", "2i", 0.4476, 0.2744, 0.6135], ["H", "2i", 0.4583, 0.1961, 0.8013], ["H", "2i", 0.5255, 0.9572, 0.8825], ["S", "2i", 0.0227, 0.3413, 0.5493]], "relaxed_in": "r²SCAN+rVV10", "before_relaxation": {"source": "a measured one from the Crystallography Open Database", "space_group": "P-1", "cell": {"a": 5.187, "b": 10.722, "c": 12.636, "alpha": 82.31, "beta": 78.71, "gamma": 79.95}, "sites": [["Ag", "2i", 0.208, 0.4037, 0.3501], ["C", "2i", 0.0059, 0.1684, 0.5688], ["C", "2i", 0.0585, 0.6407, 0.04], ["C", "2i", 0.1597, 0.5575, 0.1199], ["C", "2i", 0.1606, 0.3529, 0.7446], ["C", "2i", 0.162, 0.2704, 0.9302], ["C", "2i", 0.2629, 0.0817, 0.5332], ["C", "2i", 0.2729, 0.354, 0.625], ["C", "2i", 0.2747, 0.2674, 0.8207], ["C", "2i", 0.363, 0.0719, 0.4228], ["C", "2i", 0.4009, 0.0093, 0.6094], ["O", "2i", 0.0175, 0.7636, 0.7687], ["O", "2i", 0.204, 0.9579, 0.1238], ["O", "2i", 0.2972, 0.6679, 0.6411], ["O", "2i", 0.348, 0.9198, 0.9001], ["O", "2i", 0.4296, 0.7014, 0.7854], ["N", "2i", 0.0545, 0.5588, 0.226], ["N", "2i", 0.2433, 0.7118, 0.7318], ["H", "2i", 0.054, 0.853, 0.3543], ["H", "2i", 0.056, 0.001, 0.131], ["H", "2i", 0.1281, 0.8481, 0.4691], ["H", "2i", 0.137, 0.6372, 0.9675], ["H", "2i", 0.232, 0.947, 0.0593], ["H", "2i", 0.2347, 0.2131, 0.9825], ["H", "2i", 0.272, 0.1197, 0.3708], ["H", "2i", 0.3079, 0.4975, 0.0996], ["H", "2i", 0.3357, 0.0148, 0.6829], ["H", "2i", 0.3435, 0.4328, 0.5997], ["H", "2i", 0.366, 0.8493, 0.879], ["H", "2i", 0.419, 0.2843, 0.6141], ["H", "2i", 0.4244, 0.2087, 0.7992], ["H", "2i", 0.484, 0.952, 0.883], ["S", "2i", 0.0284, 0.3394, 0.5449]]}}, "values": {"formation_energy_eV_per_atom": -0.268, "energy_above_hull_meV_per_atom": 299, "cohesive_energy_eV_per_atom": 4.51, "band_gap_eV": 2.64, "gap_is_direct": false, "least_direct_gap_eV": 2.84, "density_g_per_cm3": 2.02, "volume_Å3_per_atom": 9.54, "magnetic_order": "none", "covalent_groups_of_non_metals_per_formula_unit": {"C20H20N2S2": 1, "NO3": 2, "H2O": 4}, "dimensions_of_bonding": 1, "is_polar": false, "nearest_neighbours_Å": {"O–H": 0.97, "C–H": 1.08, "O–N": 1.23, "C–N": 1.34, "C–C": 1.39, "C–S": 1.81, "Ag–N": 2.27}, "neighbours": {"Ag": "1 N at 2.27 Å, 3 O (1 at 2.46, 1 at 2.58 and 1 at 2.72 Å) and 2 S at 2.46 and 3.01 Å [1 more N at 2.93 Å]", "C1 and C7": "2 H at 1.09 Å (108 to 109° apart), 1 C at 1.49 to 1.50 Å and 1 S at 1.81 to 1.83 Å (C–C–S 113 to 114°)", "C2, C5, C8, C9 and C10": "1 H at 1.08 to 1.09 Å and 2 C at 1.39 to 1.40 Å (C–C–C 119 to 121°)", "C3": "1 H at 1.09 Å, 1 N at 1.34 Å and 1 C at 1.39 Å (N–C–C 123°)", "C4": "1 N at 1.34 Å and 2 C at 1.39 and 1.50 Å", "C6": "3 C (2 at 1.40 and 1 at 1.49 Å)", "O1": "1 N at 1.23 Å", "O2 and O4": "2 H at 0.97 to 0.99 Å (104 to 107° apart)", "O3": "1 N at 1.26 Å and 2 Ag at 2.58 and 2.72 Å", "O5": "1 N at 1.27 Å and 1 Ag at 2.46 Å (N–O–Ag 98°)", "N1": "2 C at 1.34 Å (119° apart) and 1 Ag at 2.27 Å", "N2": "3 O (1 at 1.23, 1 at 1.26 and 1 at 1.27 Å)", "H1, H3, H4, H6, H7, H8, H9, H10, H12 and H13": "1 C at 1.08 to 1.09 Å", "H2, H5, H11 and H14": "1 O at 0.97 to 0.99 Å, facing 1 O at 1.76 to 1.93 Å (O–H···O 164 to 171°)", "S": "2 C at 1.81 and 1.83 Å (102° apart) and 2 Ag at 2.46 and 3.01 Å"}, "shortest_distances_of_other_pairs_Å": {"Ag–C": 3.15}, "lowest_mixture_of_other_formulas": [{"formula": "(NH4)2CO3·H2O", "space_group": "Pnma", "share_of_atoms": 0.343, "formation_energy_eV_per_atom": -0.855, "structure_is_from": "OQMD"}, {"formula": "C", "share_of_atoms": 0.283}, {"formula": "H2O", "space_group": "R-3", "share_of_atoms": 0.212, "formation_energy_eV_per_atom": -1.067, "structure_is_from": "the Materials Project"}, {"formula": "(NH4)2S", "space_group": "Fm-3m", "share_of_atoms": 0.097, "formation_energy_eV_per_atom": -0.377, "structure_is_from": "OQMD"}, {"formula": "Ag2S", "space_group": "P2_1/c", "share_of_atoms": 0.045, "formation_energy_eV_per_atom": -0.107, "structure_is_from": "the Materials Project"}, {"formula": "(NH4)2S5", "space_group": "P2_1/c", "share_of_atoms": 0.019, "formation_energy_eV_per_atom": -0.3, "structure_is_from": "the Materials Project"}], "energy_above_that_mixture_meV_per_atom": 299}, "measured": ["Measured at 168 K: a = 5.187 Å, b = 10.722 Å, c = 12.636 Å, α = 82.31°, β = 78.71° and γ = 79.95° (Hanton and Lee, Journal of the Chemical Society, Dalton Transactions, 2000; COD 7009258). The relaxed volume is 6.7% smaller. In the measured cell, the relaxed fractional coordinates put every atom but H within 0.14 Å of its measured place, and every H within 0.27 Å. A measured place of H is often rough, above all where it was found with X-rays, which hardly see H and put it too near the atom that it is bonded to."], "notes_on_the_results": {"notes": ["DFT reaches this structure both by itself and after a learned potential has taken the relaxation's first steps. No distortion of lower symmetry was looked for, except any that an order of spins or orbitals brings, so the crystal may be unstable against one.", "Its volume ends 7% smaller than in the measured structure from which it began. The calculation leaves out thermal and zero-point expansion.", "Through its 3 O and 2 S, Ag shares edges with 1 Ag and 1 N, and corners with 2 Ag (Ag–O–Ag 142°) and 1 N. Through its 3 O, N2 shares an edge with 1 Ag, and a corner with 1 Ag. That count leaves out C.", "The strongest bonds, judged by their lengths, form chains and separate H₂O groups, and the shortest contact between those is O–H at 1.76 Å. That joins two of one kind of part, and not parts of different kinds. Between atoms other than H it is Ag–O at 2.72 Å.", "No moments survive from a start with parallel spins.", "The band gap is indirect, from the zone-boundary point k = (0.5, 0.5, 0) to the zone-boundary point k = (0, 0.5, 0). The least direct gap lies at Γ. Here k is in the reciprocal axes of the conventional cell."]}, "run_times": {"relaxation_and_ground_state": ["The learned potential PET-MAD, first guess at the structure, which DFT may not use (66 atoms): 45 s on 4 vCPUs (AMD EPYC).", "r²SCAN+rVV10 single point, 2 runs (66 atoms, 16 k-points, spin-polarised): 18 to 19 s each on 16 vCPUs (AMD EPYC).", "r²SCAN+rVV10 relaxation, 5 runs (66 atoms): from 14 s (20 k-points, 2 steps) to 71 s (16 k-points, 15 steps) on 16 vCPUs (AMD EPYC), summing to 3.0 min.", "r²SCAN+rVV10 single point with band energies, 2 runs (66 atoms, 20 k-points): 18 s (bands at 21 k-points) and 34 s (bands at 82 k-points) on 16 vCPUs (AMD EPYC).", "Together these used 76 vCPU-minutes."]}}